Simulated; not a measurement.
{"formula": "Ba4Sc3O10", "space_group": "I4/mmm", "property": "Raman spectrum", "method": {"name": "harmonic modes at Γ, from force constants by displacements in r²SCAN", "program": "The DFT code, with our own scripts for the modes and their symmetries", "known_error": "In our tests on 8 metals, half of 23 measured Raman lines were met within 2.1%, but three were 13 to 15% off."}, "notes": ["Only a few kinds of bond are examined in naming a mode's motion, so it may also stretch others.", "The lines' areas aren't calculated.", "Scattering by magnons is left out.", "The k-points can move a metal's low modes far: in our tests a denser mesh raised one by half in one metal, and made a large imaginary one real in another.", "Wavevectors q are in the reciprocal axes of the conventional cell.", "The remaining notes are on the crystal's structure and ground state.", "r²SCAN can give a metal moments that are too large, or that the real one lacks, and can choose the wrong order."], "caution": "Some of these results are doubtful; see the notes after them.", "values": {"lines_allowed_by_symmetry": 14, "strongest_line_cm-1": null, "strongest_line_percent_of_area": null, "strongest_line_efficiency_1e-9_per_cm_per_sr": null, "total_efficiency_1e-9_per_cm_per_sr": null, "lines": [{"frequency_cm-1": 51, "symmetry": "Eg", "kinetic_energy_and_motion": "Ba 73%"}, {"frequency_cm-1": 80, "symmetry": "Eg", "kinetic_energy_and_motion": "Ba 99%"}, {"frequency_cm-1": 85, "symmetry": "A1g", "kinetic_energy_and_motion": "Ba 96%"}, {"frequency_cm-1": 117, "symmetry": "A1g", "kinetic_energy_and_motion": "Ba 95%"}, {"frequency_cm-1": 127, "symmetry": "Eg", "kinetic_energy_and_motion": "O 65%, Ba 20%"}, {"frequency_cm-1": 180, "symmetry": "Eg", "kinetic_energy_and_motion": "O 84%"}, {"frequency_cm-1": 196, "symmetry": "A1g", "kinetic_energy_and_motion": "O 51%, Sc 41%"}, {"frequency_cm-1": 198, "symmetry": "B1g", "kinetic_energy_and_motion": "O 100%"}, {"frequency_cm-1": 219, "symmetry": "Eg", "kinetic_energy_and_motion": "O 95%"}, {"frequency_cm-1": 262, "symmetry": "A1g", "kinetic_energy_and_motion": "O 51%, Sc 48%"}, {"frequency_cm-1": 283, "symmetry": "Eg", "kinetic_energy_and_motion": "O 54%, Sc 46%"}, {"frequency_cm-1": 411, "symmetry": "A1g", "kinetic_energy_and_motion": "O 96%; stretches Sc–O"}, {"frequency_cm-1": 488, "symmetry": "Eg", "kinetic_energy_and_motion": "O 87%; stretches Sc–O"}, {"frequency_cm-1": 515, "symmetry": "A1g", "kinetic_energy_and_motion": "O 99%; stretches Sc–O"}], "optical_modes_by_where_symmetry_allows_them": {"Raman": "6A1g + B1g + 7Eg", "infrared": "7A2u + 9Eu", "neither Raman nor infrared": "2B2u"}}, "structure": {"cell": {"a": 4.181, "c": 29.993}, "sites": [["Ba", "4e", 0, 0, 0.2984], ["Ba", "4e", 0, 0, 0.4311], ["Sc", "2a", 0, 0, 0], ["Sc", "4e", 0, 0, 0.1392], ["O", "4c", 0, 0.5, 0], ["O", "4e", 0, 0, 0.0698], ["O", "4e", 0, 0, 0.2098], ["O", "8g", 0, 0.5, 0.1392]], "relaxed_in": "r²SCAN", "starting_structure": "a calculated one from the Alexandria database"}, "ground_state": {"method": "r²SCAN", "program": "dft", "energy_above_hull_meV_per_atom": 91, "magnetic_order": "ferromagnetic", "kind_of_order_is_decided_in_this_method": false}, "notes_on_the_results": {"notes": ["In r²SCAN the crystal has no gap, so any laser would be in resonance.", "Its harmonic spectrum, by frozen waves, has a mode of 88i cm⁻¹ at q = (1/2, 1/2, 0), so the crystal may distort at 0 K, and all of this is for the undistorted structure. r²SCAN can invent an imaginary mode in a magnetic metal: in our test it gave a stable ferromagnet (hcp Co) a large one, in two programs.", "The remaining notes are on the crystal's structure and ground state.", "The magnetic order is undecided, since the lowest states are too close to rank with confidence.", "The crystal's carriers and moments are those of holes in its anions' p bands. A functional without exact exchange spreads such holes too far, and so can a hybrid on the same symmetric structure. A real crystal would probably trap them, on single anions or in bonds between two, and not be a magnetic metal."]}, "run_times": {"this_property": ["r²SCAN finite-difference Γ-point phonons with their ground state (17 atoms, 324 k-points, spin-polarised): 20 min on 16 vCPUs (AMD EPYC)."]}}